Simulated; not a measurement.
{"formula": "Ca3Mg2Pd3", "space_group": "P6_3/mcm", "property": "relaxed structure and formation energy", "method": {"name": "r²SCAN", "program": "dft", "known_error": "On alloys and other crystals with few anions or none in our tests, it missed measured formation enthalpies by 0.05 eV per atom and volumes by 1.5% on average. Its competing phases and elements may have used any of our builds. Put on one zero, their energies agreed within 0.13 meV per atom in nine of ten, but about one magnetic run in fifty ended in another state."}, "notes": ["A learned potential took the relaxation's first steps, and DFT finished it. No distortion of lower symmetry was looked for, except any that an order of spins or orbitals brings, so the crystal may be unstable against one.", "The hull is built from a list of measured and predicted phases of these elements, in the same method. Most of those were relaxed by a learned potential and then loosely by DFT, which in a few left the potential's cell as it was.", "In our tests the cohesive energies of 22 transition metals missed by 0.4 eV per atom on average, and a compound carries its elements' errors in proportion.", "The states at the Fermi level are averaged over about 0.1 eV.", "The formation energy is relative to fcc Ca, hcp Mg and fcc Pd (ferromagnetic in r²SCAN, unlike the real metal; the moments lower that metal by about 10 meV per Pd atom).", "Our list of phases has no other structure of this formula, so none was compared."], "values": {"formation_energy_eV_per_atom": -0.582, "energy_above_hull_meV_per_atom": 54, "cohesive_energy_eV_per_atom": 3.33, "band_gap_eV": 0.0, "states_at_fermi_level_per_eV_per_atom": 0.4, "unenhanced_sommerfeld_coefficient_mJ_per_K2_per_mol_of_atoms": 0.95, "density_g_per_cm3": 4.53, "volume_Å3_per_atom": 22.38, "magnetic_order": "none", "dimensions_of_bonding": 3, "is_polar": false, "nearest_neighbours_Å": {"Ca–Pd": 2.77, "Mg–Mg": 2.92}, "neighbours": {"Ca": "5 Pd (1 at 2.77, 2 at 2.99 and 2 at 3.14 Å) and 4 Mg at 3.44 Å", "Mg": "2 Mg at 2.92 Å, 6 Pd at 2.95 Å and 6 Ca at 3.44 Å", "Pd": "5 Ca (1 at 2.77, 2 at 2.99 and 2 at 3.14 Å), 4 Mg at 2.95 Å and 2 Pd at 3.35 Å"}, "shortest_distances_of_other_pairs_Å": {"Ca–Ca": 3.69}, "lowest_mixture_of_other_formulas": [{"formula": "Ca2MgPd2", "space_group": "Immm", "share_of_atoms": 0.625, "formation_energy_eV_per_atom": -0.658, "structure_is_from": "the Materials Project"}, {"formula": "CaMgPd", "space_group": "Pnma", "share_of_atoms": 0.375, "formation_energy_eV_per_atom": -0.6, "structure_is_from": "the Materials Project"}], "energy_above_that_mixture_meV_per_atom": 54}, "structure": {"cell": {"a": 8.408, "c": 5.849}, "sites": [["Ca", "6g", 0.2675, 0, 0.25], ["Mg", "4d", "1/3", "2/3", 0], ["Pd", "6g", 0.5967, 0, 0.25]], "relaxed_in": "r²SCAN", "before_relaxation": {"source": "a calculated one from the Alexandria database", "space_group": "P6_3/mcm", "cell": {"a": 8.464, "c": 5.852}, "sites": [["Ca", "6g", 0.2659, 0, 0.25], ["Mg", "4d", "1/3", "2/3", 0], ["Pd", "6g", 0.5969, 0, 0.25]]}}, "notes_on_the_results": {"notes": ["No lower state came from starting with parallel spins."]}, "run_times": {"relaxation_and_ground_state": ["The learned potential PET-MAD, first guess at the structure, which DFT may not use (16 atoms): 49 s on 4 vCPUs (AMD EPYC).", "r²SCAN single point, 5 runs (16 atoms): from 24 s (150 k-points, light settings) to 46 s (36 k-points, spin-polarised) on 4 vCPUs (Intel Xeon), summing to 2.9 min.", "r²SCAN relaxation, 2 runs (16 atoms, 4 steps): 32 s (324 k-points) and 45 s (175 k-points) on 16 vCPUs (Intel Xeon).", "r²SCAN single point with band energies (16 atoms, 175 k-points, bands at 78 k-points): 13 s on 16 vCPUs (AMD EPYC).", "Together these used 39 vCPU-minutes."]}}